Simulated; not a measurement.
{"formula": "La2MgCo9", "space_group": "R3m", "property": "Bader charges", "method": {"name": "r²SCAN, with Bader's analysis of the density", "program": "our DFT code", "known_error": "In our tests on over 100 crystals, our DFT code's and VASP's mean charges of an element differed by 0.01 e in the median, and by about 0.3 e at most, in perchlorates, where our DFT code's match a calculation with all the electrons."}, "notes": ["Sites are numbered by element in the order of the structure's list, and are given only where an element's atoms differ by 0.05 e or more.", "A Bader charge is not an oxidation state: in a salt it's usually smaller, and in an alloy it also counts how the atoms share the space.", "Our own script averages the atoms' charges, and gives any maximum of the density on a bond between two like atoms of a non-metal or metalloid to those atoms.", "Electrons between the atoms, as in an electride, count as an atom's unless the density has a maximum there.", "The remaining notes are on the crystal's structure and ground state.", "r²SCAN puts the magnetic metals Cr, Fe and Co too low in energy beside many of their compounds, so one that has been made can seem unstable, most of all where that element is among its competing phases.", "r²SCAN can give a metal moments that are too large, or that the real one lacks, and can choose the wrong order."], "structure": {"cell": {"a": 5.138, "c": 23.593}, "sites": [["La", "3a", 0, 0, 0], ["La", "3a", 0, 0, 0.1466], ["Mg", "3a", 0, 0, 0.2864], ["Co", "3a", 0, 0, 0.4721], ["Co", "3a", 0, 0, 0.6448], ["Co", "3a", 0, 0, 0.8149], ["Co", "9b", 0.1623, 0.8377, 0.5593], ["Co", "9b", 0.1703, 0.8297, 0.3955]], "relaxed_in": "r²SCAN", "starting_structure": "a guess, made by putting other elements into another crystal's structure, and relaxing or resizing it with learned potentials"}, "values": {"mean_charges_e": {"La": 1.25, "Mg": 1.52, "Co": -0.45}, "charges_of_unlike_sites_e": {"La1": 1.13, "La2": 1.37, "Co1": -0.25, "Co2": -0.62, "Co3": -0.26, "Co4": -0.52, "Co5": -0.44}, "mean_basin_volumes_Å3": {"La": 19.7, "Mg": 6.3, "Co": 14.9}}, "ground_state": {"method": "r²SCAN", "program": "our DFT code", "energy_above_hull_meV_per_atom": 100, "magnetic_order": "ferromagnetic"}, "run_times": {"this_property": ["Our DFT code, r²SCAN single point with Bader charges (12 atoms, 784 k-points, spin-polarised): 86 s on 16 vCPUs (AMD EPYC)."]}}